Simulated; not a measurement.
{"formula": "MgGa2TiO6", "space_group": "R3", "property": "Raman spectrum", "method": {"name": "harmonic modes at Γ, from force constants, Born charges and Raman tensors by perturbation theory in r²SCAN, with Placzek's formula for a powder's areas at 532 nm and 300 K, off resonance", "program": "The DFT code, with our own scripts for the modes, their symmetries and their areas", "known_error": "In our tests on 40 insulators, half of 110 measured Raman lines were met within 1.4%, and nine in ten within 7%; the line of largest area was the one that is measured strongest in 8 of 10 crystals (whose spectra we took from memory), and no efficiency was set against a measured one."}, "notes": ["Strongest means of largest area. Widths aren't calculated, and a narrow line may stand taller.", "Only a few kinds of bond are examined in naming a mode's motion, so it may also stretch others.", "Stability away from Γ wasn't calculated.", "The remaining notes are on the crystal's structure and ground state.", "In a wide-gap oxide of Ti, V, Nb, Ta, Mo or W, the gap in r²SCAN is typically 0 to 15% below the measured edge of absorption, by our tests."], "caution": "Some of these results are doubtful; see the notes after them.", "structure": {"cell": {"a": 5.025, "c": 13.615}, "sites": [["Mg", "3a", 0, 0, 0], ["Ga", "3a", 0, 0, 0.2144], ["Ga", "3a", 0, 0, 0.7078], ["Ti", "3a", 0, 0, 0.5004], ["O", "9b", 0.002, 0.315, 0.1079], ["O", "9b", 0.0445, 0.6803, 0.2713]], "relaxed_in": "r²SCAN", "starting_structure": "a calculated one from the Alexandria database"}, "values": {"lines_allowed_by_symmetry": 18, "strongest_line_cm-1": 703, "strongest_line_percent_of_area": 16, "strongest_line_efficiency_1e-9_per_cm_per_sr": 87, "total_efficiency_1e-9_per_cm_per_sr": 540, "lines": [{"frequency_cm-1": 158, "symmetry": "A", "area_percent_of_strongest": 36, "kinetic_energy_and_motion": "Ga 75%, Ti 18%"}, {"frequency_cm-1": 206, "symmetry": "E", "area_percent_of_strongest": 93, "kinetic_energy_and_motion": "Ga 73%, O 22%"}, {"frequency_cm-1": 243, "symmetry": "A", "area_percent_of_strongest": 8, "kinetic_energy_and_motion": "Ga 55%, O 30%"}, {"frequency_cm-1": 262, "symmetry": "E", "area_percent_of_strongest": 87, "kinetic_energy_and_motion": "Ga 41%, O 33%, Ti 23%"}, {"frequency_cm-1": 294, "symmetry": "A", "area_percent_of_strongest": 43, "kinetic_energy_and_motion": "Mg 48%, O 41%"}, {"frequency_cm-1": 301, "symmetry": "E", "area_percent_of_strongest": 50, "kinetic_energy_and_motion": "O 86%"}, {"frequency_cm-1": 327, "symmetry": "E", "area_percent_of_strongest": 22, "kinetic_energy_and_motion": "O 43%, Mg 37%, Ti 16%"}, {"frequency_cm-1": 360, "symmetry": "E", "area_percent_of_strongest": 34, "kinetic_energy_and_motion": "O 46%, Mg 31%"}, {"frequency_cm-1": 393, "symmetry": "A", "area_percent_of_strongest": 5, "kinetic_energy_and_motion": "Ti 38%, O 24%, Mg 22%"}, {"frequency_cm-1": 430, "symmetry": "E", "area_percent_of_strongest": 34, "kinetic_energy_and_motion": "O 72%; stretches Ga–O"}, {"frequency_cm-1": 446, "symmetry": "A", "area_percent_of_strongest": 10, "kinetic_energy_and_motion": "O 91%"}, {"frequency_cm-1": 474, "symmetry": "E", "area_percent_of_strongest": 16, "kinetic_energy_and_motion": "O 84%"}, {"frequency_cm-1": 489, "symmetry": "A", "area_percent_of_strongest": 10, "kinetic_energy_and_motion": "O 97%; stretches Ga–O"}, {"frequency_cm-1": 528, "symmetry": "A", "area_percent_of_strongest": 13, "kinetic_energy_and_motion": "O 84%; stretches Ti–O"}, {"frequency_cm-1": 551, "symmetry": "E", "area_percent_of_strongest": 21, "kinetic_energy_and_motion": "O 89%; stretches Ti–O"}, {"frequency_cm-1": 647, "symmetry": "E", "area_percent_of_strongest": 15, "kinetic_energy_and_motion": "O 95%; stretches Ga–O"}, {"frequency_cm-1": 657, "symmetry": "A", "area_percent_of_strongest": 20, "kinetic_energy_and_motion": "O 99%; stretches Ga–O"}, {"frequency_cm-1": 703, "symmetry": "A", "area_percent_of_strongest": 100, "kinetic_energy_and_motion": "O 99%; stretches Ga–O and Ti–O"}], "optical_modes_by_where_symmetry_allows_them": {"Raman and infrared": "9A + 9E"}, "mean_electronic_permittivity": 4.38}, "ground_state": {"method": "r²SCAN", "program": "dft", "energy_above_hull_meV_per_atom": 55, "magnetic_order": "none"}, "notes_on_the_results": {"notes": ["The line at 206 cm⁻¹ is 93% as strong as the strongest, so a small error could make them change places.", "In the vibration at 703 cm⁻¹, with the largest move of an atom taken as 0.1 Å, the first-order changes of length include −0.05 to +0.07 Å for Ga–O (1.89 to 2.14 Å long, and changing most at 1.96), −0.10 to −0.04 Å for Ti–O (1.90 to 2.06 Å long, and changing most at 1.90) and +0.05 to +0.06 Å for Mg–O (2.01 to 2.16 Å long).", "For the three strongest lines, the sites with at least 15% of the kinetic energy are: O1 (66%) and O2 (33%) in the A line at 703 cm⁻¹; Ga2 (37%), Ga1 (36%) and O1 (16%) in the E line at 206 cm⁻¹; O1 (26%), Ga2 (25%), Ti (23%) and Ga1 (15%) in the E line at 262 cm⁻¹. An element's sites are numbered in the structure's order.", "Polar modes are given at their transverse frequencies, with only the Raman area that is scattered within about 15 cm⁻¹ of those. Their longitudinal and oblique waves scatter at other frequencies, up to 763 cm⁻¹, and are left out of the lines, the total and the shares."]}, "run_times": {"this_property": ["r²SCAN DFPT Γ-point phonons, permittivity and Born charges with their ground state (10 atoms, 98 k-points, further k-points of its own for the field's response): 32 s on 16 vCPUs (Intel Xeon).", "r²SCAN DFPT Raman tensors and χ⁽²⁾ with their ground state (10 atoms, 3×3×3 k-mesh, 6×6×6 k-mesh for the density and further k-points of its own for the field's response): 23 s on 16 vCPUs (AMD EPYC).", "Together these used 15 vCPU-minutes."]}}